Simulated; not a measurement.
{"formula": "BaIn2Ge", "space_group": "Cmcm", "property": "orbital make-up of the electronic states", "method": {"name": "r²SCAN, with Löwdin's projections of the states", "program": "our DFT code", "known_error": "In our tests on 61 crystals, our DFT code and VASP agreed within 0.05 eV on a centre and 1 point on a share nine times in ten, but another choice of orbitals often changes a share by 10 to 60% of itself, and typically moves a centre by 0.1 eV, or by 0.3 for an early metal's d and 0.7 for a metal's p."}, "notes": ["Our DFT code projects the states on free atoms' orbitals, made orthogonal by Löwdin's method, and our own script averages over energy, so counts and shares are approximate.", "A shell's centre is the mean energy of the middle 80% of its filled states, over all its element's atoms, and its marks are the means around their 10% and 90% points. Its count includes its share of the bonds, so a formally empty shell has one too.", "Energies are from the Fermi level, and states are counted down to −17 eV. A shell may have gaps between its marks, so its centre is a mean and needn't be a level. Weight in a distant band can pull a mark far out, and the centre too.", "Densities of states are of both spins, and are converged to about 5%, except beside narrow peaks and in dips. Those at the Fermi level are averaged over about 0.1 eV, so beside a steep edge they take in its tail.", "The rest of the states lies in shells that aren't named, such as most elements' outer s, or in no orbital, as between the atoms. Most metals' empty p shells aren't projected on, so their neighbours' counts and shares take in part of that weight.", "The empty d shell of Ba is projected on for the shares, and not for the counts.", "The d shell of Ba is wide enough to take in part of the neighbours' states, so its weight at the Fermi level can be too high.", "These states are calculated without spin–orbit coupling, which would split Ba 5p and In 5p."], "values": {"filled_shells": {"Ba 5p": {"electrons_per_atom": 6.0, "centre_eV": -14.28, "lower_mark_eV": -14.4, "upper_mark_eV": -14.0}, "In 5s": {"electrons_per_atom": 1.2, "centre_eV": -5.61, "lower_mark_eV": -9.0, "upper_mark_eV": -1.8}, "In 5p": {"electrons_per_atom": 2.2, "centre_eV": -2.94, "lower_mark_eV": -9.3, "upper_mark_eV": -0.5}, "Ge 4s": {"electrons_per_atom": 1.4, "centre_eV": -8.7, "lower_mark_eV": -10.3, "upper_mark_eV": -4.1}, "Ge 4p": {"electrons_per_atom": 3.0, "centre_eV": -3.11, "lower_mark_eV": -6.4, "upper_mark_eV": -1.1}}, "states_at_the_fermi_level_per_eV_per_atom": 0.33, "mean_states_per_eV_per_atom_in_ranges_from_the_fermi_level": {"−1.5 to 0 eV": 0.41, "−0.3 to 0 eV": 0.32, "0 to 0.3 eV": 0.37, "0 to 1.5 eV": 0.5}, "shares_at_the_fermi_level_percent": {"In 5p": 38, "Ba 5d": 35, "Ge 4p": 11, "In 5s": 9, "Ge 4s": 3, "the rest": 4}, "states_at_the_fermi_level_per_eV_per_atom_of_its_element": {"Ba 5d": 0.47, "In 5s": 0.057, "In 5p": 0.26, "Ge 4s": 0.041, "Ge 4p": 0.15}}, "structure": {"cell": {"a": 5.22, "b": 18.982, "c": 4.873}, "sites": [["Ba", "4c", 0, 0.1079, 0.25], ["In", "4c", 0, 0.4649, 0.25], ["In", "4c", 0, 0.7541, 0.25], ["Ge", "4c", 0, 0.3228, 0.25]], "relaxed_in": "r²SCAN", "starting_structure": "a calculated one from the Alexandria database"}, "ground_state": {"method": "r²SCAN", "program": "our DFT code", "energy_above_hull_meV_per_atom": 92, "magnetic_order": "none"}, "notes_on_the_results": {"notes": ["Within 1.5 eV of the Fermi level the density of states, per eV and atom and averaged over about 0.1 eV, is highest (0.65) at +0.80 eV. Within 1.5 eV of the Fermi level it is lowest (0.30) at −0.25 eV."]}, "run_times": {"this_property": ["Our DFT code, r²SCAN single point with density of states, 2 runs (8 atoms, 7×7×7 k-mesh, 2,366-point k-mesh for the density of states): 37 to 41 s each on 16 vCPUs (AMD EPYC).", "Of these, the runs added for the analysis of the shells (methods run: r²SCAN) used 11 vCPU-minutes.", "Of these, the runs added for the analysis of the Fermi level (methods run: r²SCAN) used 9.9 vCPU-minutes.", "A calculation may also rest on runs that weren't added for it."]}}